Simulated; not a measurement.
{"formula": "Gd3Mg3CuGa2", "space_group": "P-62m", "property": "Bader charges", "method": {"name": "r²SCAN, with Bader's analysis of the density", "program": "our DFT code", "known_error": "In our tests on over 100 crystals, our DFT code's and VASP's mean charges of an element differed by 0.01 e in the median, and by about 0.3 e at most, in perchlorates, where our DFT code's match a calculation with all the electrons."}, "notes": ["A Bader charge is not an oxidation state: in a salt it's usually smaller, and in an alloy it also counts how the atoms share the space.", "Our own script averages the atoms' charges, and gives any maximum of the density on a bond between two like atoms of a non-metal or metalloid to those atoms.", "Electrons between the atoms, as in an electride, count as an atom's unless the density has a maximum there.", "The remaining notes are on the crystal's structure and ground state.", "r²SCAN can choose the wrong magnetic order in a metal."], "structure": {"cell": {"a": 7.319, "c": 4.372}, "sites": [["Gd", "3f", 0.4144, 0, 0], ["Mg", "3g", 0.7602, 0, 0.5], ["Cu", "1a", 0, 0, 0], ["Ga", "2d", "1/3", "2/3", 0.5]], "relaxed_in": "r²SCAN", "starting_structure": "a calculated one from the Open Quantum Materials Database"}, "values": {"mean_charges_e": {"Gd": 1.3, "Mg": 1.29, "Cu": -2.98, "Ga": -2.4}, "mean_basin_volumes_Å3": {"Gd": 21.0, "Mg": 8.8, "Cu": 40.2, "Ga": 36.6}}, "ground_state": {"method": "r²SCAN", "program": "our DFT code", "energy_above_hull_meV_per_atom": 0, "magnetic_order": "antiferromagnetic"}, "run_times": {"this_property": ["Our DFT code, r²SCAN single point with Bader charges (18 atoms, 240 k-points, spin-polarised): 8.3 min on 16 vCPUs (Intel Xeon)."]}}